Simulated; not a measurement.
{"formula": "K3SbBr6", "space_group": "P2_1/c", "property": "Mössbauer parameters", "of": {"nucleus": "121Sb"}, "method": {"name": "r²SCAN+rVV10", "program": "dft", "known_error": "In our tests its isomer shifts missed 16 measured ones by 0.5 mm/s on average, and its quadrupole couplings missed 83 measured ones of various elements, three of them Sb's, by 10% in the median."}, "notes": ["The parameters are for atoms at rest. Velocities are for the γ ray of 37.13 keV. The coupling is eQVzz, for the ground level's tabulated quadrupole moment Q of −543 mb (Stone, IAEA, INDC(NDS)-0833, 2021).", "The isomer shift is against InSb, from the density at the nucleus by a straight line that is fitted to the measured shifts of 16 sites. In our tests that line put InSb itself at +0.47 mm/s, and not at zero. How well it ranks similar crystals hasn't been tested.", "Spin–orbit coupling is left out, which can move the gradients at and beside Sb. In our tests it moved some heavy elements' by next to nothing, and Bi's in Bi₂Se₃ by over half.", "The remaining notes are on the crystal's structure and ground state.", "The gap of a halide in r²SCAN+rVV10 is typically 25 to 35% too narrow, by our tests.", "With spin–orbit coupling a gap in r²SCAN+rVV10 is usually too narrow, so it needn't be nearer the real one than the gap without."], "structure": {"cell": {"a": 7.504, "b": 8.365, "c": 13.139, "beta": 122.99}, "sites": [["K", "2a", 0, 0, 0], ["K", "4e", 0.206, 0.0974, 0.7473], ["Sb", "2d", 0.5, 0, 0.5], ["Br", "4e", 0.1317, 0.1685, 0.4406], ["Br", "4e", 0.2734, 0.7092, 0.4272], ["Br", "4e", 0.4081, 0.0532, 0.2652]], "relaxed_in": "r²SCAN+rVV10", "starting_structure": "a calculated one from the Open Quantum Materials Database"}, "values": {"sites": {"Sb": {"isomer_shift_mm_per_s": -9.89, "quadrupole_coupling_mm_per_s": -0.73, "Vzz_1e21_V_per_m2": 1.66, "asymmetry": 0.44, "Vzz_axis": "towards a neighbouring Br"}}}, "ground_state": {"method": "r²SCAN+rVV10", "program": "dft", "energy_above_hull_meV_per_atom": 13, "magnetic_order": "none"}, "notes_on_the_results": {"notes": ["By Löwdin's projections, Sb's valence shell holds 1.97 s and 2.09 p electrons, of which the p orbital along the axis of Vzz holds 0.69 electrons, and the two across it 0.70 each on average. These counts move charge from anions to cations, so they compare only between sites with like neighbours, and to about 0.03 electron. In our tests an imbalance of under 0.2 electron followed the gradient poorly. In a few test crystals an s electron was worth about −19 mm/s of shift, and a p electron +1."]}, "run_times": {"this_property": ["r²SCAN+rVV10 single point with electric field gradients (20 atoms, 60 k-points): 18 s on 16 vCPUs (Intel Xeon).", "r²SCAN+rVV10 single point (20 atoms, 60 k-points): 14 s on 16 vCPUs (AMD EPYC).", "Together these used 8.5 vCPU-minutes."]}}